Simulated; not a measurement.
{"formula": "Ca2InNbO6", "space_group": "P2_1/c", "property": "Bader charges", "method": {"name": "r²SCAN, with Bader's analysis of the density", "program": "our DFT code", "known_error": "In our tests on over 100 crystals, our DFT code's and VASP's mean charges of an element differed by 0.01 e in the median, and by about 0.3 e at most, in perchlorates, where our DFT code's match a calculation with all the electrons."}, "notes": ["A Bader charge is not an oxidation state: in a salt it's usually smaller, and in an alloy it also counts how the atoms share the space.", "Our own script averages the atoms' charges, and gives any maximum of the density on a bond between two like atoms of a non-metal or metalloid to those atoms.", "The remaining notes are on the crystal's structure and ground state.", "In a wide-gap oxide of Ti, V, Nb, Ta, Mo or W, the gap in r²SCAN is typically 0 to 15% below the measured edge of absorption, by our tests."], "structure": {"cell": {"a": 5.512, "b": 5.722, "c": 9.634, "beta": 124.74}, "sites": [["Ca", "4e", 0.2327, 0.0552, 0.7473], ["In", "2a", 0, 0, 0], ["Nb", "2d", 0.5, 0, 0.5], ["O", "4e", 0.1564, 0.1897, 0.4486], ["O", "4e", 0.2547, 0.7123, 0.4403], ["O", "4e", 0.3669, 0.0407, 0.2609]], "relaxed_in": "r²SCAN", "starting_structure": "a calculated one from the Open Quantum Materials Database"}, "values": {"mean_charges_e": {"Ca": 1.61, "In": 1.98, "Nb": 2.86, "O": -1.34}, "mean_basin_volumes_Å3": {"Ca": 11.6, "In": 11.3, "Nb": 8.8, "O": 13.6}}, "ground_state": {"method": "r²SCAN", "program": "our DFT code", "energy_above_hull_meV_per_atom": 0, "magnetic_order": "none"}, "run_times": {"this_property": ["Our DFT code, r²SCAN single point with Bader charges (20 atoms, 150 k-points): 10 s on 16 vCPUs (AMD EPYC)."]}}